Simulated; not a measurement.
{"title": "Ligand exchange on a hydrogen-ended face, on Si(100)-(2×1), with one H on each dimer atom: SiH₃(NEt₂) binds at Si–H and loses NEt₂ as HNEt₂", "sort": "ligand exchange on a hydrogen-ended face", "process": "Steps of this sort occur in a precursor's half-cycle of atomic layer deposition. These molecules and this surface are one of many combinations that were calculated for comparison, and need not be a working process.", "equation": "Si–H* + SiH₃(NEt₂) → Si–SiH₃* + HNEt₂", "notation": "A star marks what is bound to the surface. NEt₂ is diethylamido.", "surface": "Si(100)-(2×1), with one H on each dimer atom", "molecules": ["SiH₃(NEt₂), (diethylamino)silane", "HNEt₂, diethylamine"], "series": [{"series": "on several surfaces: SiH₃(NEt₂) binds at X–H and loses NEt₂ as HNEt₂", "what_changes": "the surface", "here": "Si(100)-(2×1), with one H on each dimer atom"}, {"series": "on Si(100)-(2×1), with one H on each dimer atom: SiH₃L binds at Si–H and loses L as HL", "what_changes": "the ligand L", "here": "NEt₂"}, {"series": "on Si(100)-(2×1), with one H on each dimer atom: a precursor of Si binds at Si–H and loses NEt₂ as HNEt₂", "what_changes": "the rest of the precursor", "here": "SiH₃(NEt₂)"}], "method": {"slab": "The slab was cut from the bulk crystal, with 7 atomic layers and an H-capped back. The lowest 2 layers and their H are held. The cell has r²SCAN+rVV10's own lattice constants. This is the flat monohydride, whereas a wafer that was last cleaned in HF is rougher and richer in H. For this record DFT relaxed all but the 32 held atoms of the slab's 80 (Si₅₆H₂₄), in a periodic cell of 10.87 by 10.87 Å at 90° (1.18 nm²) that is 27.5 Å high. Any DFT that went into making the slab beforehand, as for its lattice constants, was done in our DFT code, another plane-wave PAW code.", "dft": "Plane-wave PAW DFT in VASP 6.6.1, with a cutoff of 500 eV, a 2×2 mesh of k-points shifted from Γ by 0.5 and 0.5 of a step, Gaussian smearing of 0.01 eV and a dipole correction. Each gas is one molecule in a box, at the same cutoff. The PAW datasets are VASP's C_GW_new, H_GW, N_GW_new and Si, whose projectors are applied in real space on slabs. Structures were converged on r²SCAN+rVV10's own forces, to 0.03 eV/Å unless a doubt says otherwise, by our optimiser, in which a learned potential only chooses the next point. Each energy is then a single point from a fresh start, with its total moment held at a whole number. Where a closed shell on a slab had orbitals that polarise easily, or a narrow gap, a start with opposed moments was tried too, and a triplet if that won, if the gap was narrow or, in r²SCAN+rVV10, if one atom had filled and empty levels close together. A molecule with a small gap was tried at other total moments. Other methods began from r²SCAN+rVV10's moments, and on a slab kept an open shell's total. The lowest state is given, and that search can miss a lower one. The values in HSE06-D3(BJ), rev-vdW-DF2 and RPBE are such single points on r²SCAN+rVV10's structures, and not those methods' own minima or saddles. RPBE has no dispersion term, so can put a state that dispersion binds, as it does a large adsorbed molecule, far too high. Short launches in RPBE start each run, seed its spins, and print the charges of r²SCAN+rVV10's orbitals, which they then hold still. Their energies and forces, of which VASP can warn, aren't used.", "search": "Paths were searched with the potential PET-MAD (PET-MAD-S 1.6, learned from r²SCAN without spin), with D3(BJ) added. From 1 choice of reacting atoms it relaxed 223 poses with the bonds half made, tried to climb from 33 of them to saddles, and drove the bonds from 20 other starts, and found 35 paths, repeats included. A second learned potential made 148 further searches for saddles and relaxed 200 poses of the adsorbed gas. The path that is given began as the second potential's proposal. 7 of the lowest paths were then tried in DFT. The record gives one that runs downhill from the gas if there is one, and otherwise the lowest, preferring those without side reactions. Each saddle has a negative curvature in DFT, and was followed down on both sides. A lower path, or another reaction altogether, may exist. Any barrier between the gas and the path's start wasn't searched for in DFT.", "clusters": "A value “on a cluster” is the slab's in HSE06-D3(BJ), plus the named method's less HSE06-D3(BJ)'s on C4H23NSi5, which is cut from each structure around the reacting atoms, with H on its 8 cut bonds. A gas is its own cluster. Those runs are PySCF's, all-electron and scalar-relativistic (X2C), with density fitting and no counterpoise correction. The functionals are in x2c-TZVPPall with added diffuse functions, and the VV10 and rVV10 terms are evaluated on densities that were converged without them. CCSD(T) is on restricted Hartree–Fock orbitals in x2c-TZVPPall, with a frozen core, and without the empty natural orbitals that MP2 and HSE06 hardly fill. MP2 adds those orbitals and the step to x2c-QZVPPall with diffuse functions, without extrapolating. Whatever the cluster leaves out, such as most of a molecule's binding by dispersion, stays the hybrid's. As a test of the cut, the change from r²SCAN+rVV10 to HSE06-D3(BJ) in the barrier differs by 0.01 eV between cluster and slab, or 1% of that value. In six other cases, ωB97M-V's values on a cluster lay a mean 0.07 eV (6%) from its values on the whole slab in our DFT code, mostly binding more, and 0.19 eV (25%) for one adsorption.", "zero_point_terms": "They are harmonic, from the vibrations of 17 atoms at and around the reacting bonds, with all the others held. Each is for r²SCAN+rVV10's own states, and needn't suit a method whose value is between others. None is given for a value whose free molecule isn't wholly among those atoms. DFT's are from central differences of 0.03 Å, which soften the turning of an X–H, so that a free H₂'s or HF's reads up to about 200i cm⁻¹. "}, "known_errors": ["This sort of step hasn't been checked against measurements. Where 17 of our saddles' energies from the gas were set against experiments, mostly for small molecules on silicon and metals, r²SCAN+rVV10 was off by 0.38 eV on average (70% of their mean size), and too low in 16. On the same structures the error was 0.30 eV (55%) in rev-vdW-DF2, 0.28 eV (51%) in RPBE. These checks, and any counts of repeated searches, are from calculations in our DFT code, another code. On our DFT code's structures for 81 cases, VASP's barriers and energies differed from that code's by a mean 0.016 eV in r²SCAN+rVV10 (1.4% of their mean size), by 0.009 eV or less in HSE06-D3(BJ) and RPBE (under 1%), and by 0.031 eV in rev-vdW-DF2 (3%). In the 38 quickest of 64 cases that were repeated whole, r²SCAN+rVV10's values differed by a median 0.013 eV (1%). But three of those searches ended with another path or site, and had values up to fourfold, or 1.5 eV, apart.", "In 97 random steps of this kind, searched with one potential, a second search with twice the tries found a path more than 0.1 eV lower, or one with no barrier, in 16, where barriers averaged 0.9 eV. Three slower ones hadn't ended, and neither search can find a mechanism that wasn't among its routes.", "In our DFT code, a finer k-mesh moved barriers and reaction energies by under 0.01 eV on average (under 1%), and by 0.17 eV at most.", "Energies are electronic ones, extrapolated to no smearing, with no zero-point, thermal or entropy terms and no spin–orbit coupling. They hold for this slab and coverage, and the slab's size wasn't varied for this case."], "doubts": ["Some of these results are doubtful; see the notes after them."], "reacting_bonds": {"site_and_mechanism": "at a SiH bonded to three Si, with that group's own hydrogen", "bonds_to_form": ["H79–N87", "Si81–Si55"], "bonds_to_break": ["Si55–H79"], "bonds_free_to_break_or_stay": ["Si81–N87"]}, "outcome": "One saddle was found on the path.", "values": [{"quantity": "barrier", "definition": "The energy of the saddle less that of the adsorbed complex. The path itself starts 0.10 eV above the latter, and no barrier between those two was calculated.", "eV": {"r²SCAN+rVV10": 0.87, "CCSD(T) on a cluster": 1.0, "HSE06-D3(BJ)": 0.79, "rev-vdW-DF2": 0.8, "RPBE": 0.84, "ωB97M-V on a cluster": 1.0}, "agreement": "The slab's 3 methods with dispersion span 0.08 eV, or 9% of r²SCAN+rVV10's value.", "zero_point_term_to_add_eV": {"r²SCAN+rVV10": 0.09}}, {"quantity": "saddle's energy from the gas", "definition": "The energy of the saddle less that of the reactants apart. It's negative where the saddle lies below the gas's level.", "eV": {"r²SCAN+rVV10": 0.42, "CCSD(T) on a cluster": 0.45, "HSE06-D3(BJ)": 0.2, "rev-vdW-DF2": 0.32, "RPBE": 1.28, "ωB97M-V on a cluster": 0.43}, "agreement": "The slab's 3 methods with dispersion agree on the sign, and span 0.22 eV, or 52% of r²SCAN+rVV10's value. RPBE, without dispersion, has the same sign as r²SCAN+rVV10."}, {"quantity": "reverse barrier", "definition": "The energy of the saddle less that of the path's end.", "eV": {"r²SCAN+rVV10": 0.56, "CCSD(T) on a cluster": 0.58, "HSE06-D3(BJ)": 0.56, "rev-vdW-DF2": 0.51, "RPBE": 0.51, "ωB97M-V on a cluster": 0.58}, "agreement": "The slab's 3 methods with dispersion span 0.05 eV, or 9% of r²SCAN+rVV10's value.", "zero_point_term_to_add_eV": {"r²SCAN+rVV10": -0.01}}, {"quantity": "largest rise", "definition": "Each method's own largest rise from one state to a later one, between the reactants and the products, among the states that it calculated. In r²SCAN+rVV10 it's from the adsorbed complex to the saddle.", "eV": {"r²SCAN+rVV10": 0.87, "CCSD(T) on a cluster": 1.0, "HSE06-D3(BJ)": 0.79, "rev-vdW-DF2": 0.8, "RPBE": 1.28, "ωB97M-V on a cluster": 1.0}, "agreement": "The slab's 3 methods with dispersion span 0.08 eV, or 9% of r²SCAN+rVV10's value.", "zero_point_term_to_add_eV": {"r²SCAN+rVV10": 0.09}}, {"quantity": "adsorption energy", "definition": "The energy of the adsorbed complex less that of the reactants apart. It's negative where the gas binds, before it reacts. Only places near the reacting sites were searched.", "eV": {"r²SCAN+rVV10": -0.46, "CCSD(T) on a cluster": -0.55, "HSE06-D3(BJ)": -0.59, "rev-vdW-DF2": -0.48, "RPBE": 0.44, "ωB97M-V on a cluster": -0.57}, "agreement": "The slab's 3 methods with dispersion agree on the sign, and span 0.13 eV, or 28% of r²SCAN+rVV10's value. RPBE, without dispersion, has the opposite sign to r²SCAN+rVV10."}, {"quantity": "reaction energy", "definition": "The energy of the products apart less that of the reactants apart. It's negative where the step releases energy. The surface after was relaxed from this path's end, and may not be in its lowest form.", "eV": {"r²SCAN+rVV10": 0.02, "CCSD(T) on a cluster": 0.04, "HSE06-D3(BJ)": -0.15, "rev-vdW-DF2": -0.03, "RPBE": -0.05, "ωB97M-V on a cluster": 0.05}, "agreement": "The slab's 3 methods with dispersion lie on both sides of zero, and span 0.17 eV."}, {"quantity": "reaction energy before anything leaves", "definition": "The energy of the path's end less that of the reactants apart.", "eV": {"r²SCAN+rVV10": -0.15, "CCSD(T) on a cluster": -0.13, "HSE06-D3(BJ)": -0.36, "rev-vdW-DF2": -0.19, "RPBE": 0.77, "ωB97M-V on a cluster": -0.14}, "agreement": "The slab's 3 methods with dispersion agree on the sign, and span 0.21 eV, or 140% of r²SCAN+rVV10's value. RPBE, without dispersion, has the opposite sign to r²SCAN+rVV10."}, {"quantity": "desorption energy of what leaves", "definition": "The energy of the products apart less that of the path's end. It includes the surface's relaxation afterwards, and no barrier to it was searched for.", "eV": {"r²SCAN+rVV10": 0.17, "CCSD(T) on a cluster": 0.17, "HSE06-D3(BJ)": 0.2, "rev-vdW-DF2": 0.17, "RPBE": -0.82, "ωB97M-V on a cluster": 0.2}, "agreement": "The slab's 3 methods with dispersion agree on the sign, and span 0.03 eV, or 18% of r²SCAN+rVV10's value. RPBE, without dispersion, has the opposite sign to r²SCAN+rVV10."}], "rate_constants": {"about": "log₁₀ of rates in s⁻¹ over one saddle at one site, by harmonic transition-state theory. Each takes its method's energies, and r²SCAN+rVV10's quantum vibrations of the atoms that the zero-point terms cover, with those under 50 cm⁻¹ raised to that. The spread is that of the methods with dispersion. It isn't the whole error, since tunnelling, other paths, anharmonic motion and the other atoms' entropy are left out. None is given where a barrier is too low for the theory, or from a molecule that the method binds by under 3kT. They haven't been checked against measurements, and aren't rates of growth or etching.", "tables": [{"of": "From the adsorbed complex over the saddle. The molecule can desorb instead, so this doesn't rank gases by how readily they react.", "rates": [{"celsius": 100, "log10_per_second": {"r²SCAN+rVV10": -0.7, "CCSD(T) on a cluster": -2.4, "HSE06-D3(BJ)": 0.4, "rev-vdW-DF2": 0.3, "RPBE": null, "ωB97M-V on a cluster": -2.4}, "spread_in_decades": 2.8}, {"celsius": 200, "log10_per_second": {"r²SCAN+rVV10": 2.0, "CCSD(T) on a cluster": 0.7, "HSE06-D3(BJ)": 2.9, "rev-vdW-DF2": 2.8, "RPBE": null, "ωB97M-V on a cluster": 0.7}, "spread_in_decades": 2.2}, {"celsius": 300, "log10_per_second": {"r²SCAN+rVV10": 3.8, "CCSD(T) on a cluster": 2.7, "HSE06-D3(BJ)": 4.5, "rev-vdW-DF2": 4.5, "RPBE": null, "ωB97M-V on a cluster": 2.7}, "spread_in_decades": 1.8}, {"celsius": 400, "log10_per_second": {"r²SCAN+rVV10": 5.1, "CCSD(T) on a cluster": 4.1, "HSE06-D3(BJ)": 5.7, "rev-vdW-DF2": 5.6, "RPBE": null, "ωB97M-V on a cluster": 4.1}, "spread_in_decades": 1.6}]}, {"of": "Backwards from the path's end over the saddle. The molecule can desorb instead, so this doesn't rank gases by how readily they react.", "rates": [{"celsius": 100, "log10_per_second": {"r²SCAN+rVV10": 4.8, "CCSD(T) on a cluster": 4.6, "HSE06-D3(BJ)": 5.0, "rev-vdW-DF2": 5.5, "RPBE": null, "ωB97M-V on a cluster": 4.7}, "spread_in_decades": 0.9}, {"celsius": 200, "log10_per_second": {"r²SCAN+rVV10": null, "CCSD(T) on a cluster": null, "HSE06-D3(BJ)": 6.5, "rev-vdW-DF2": null, "RPBE": null, "ωB97M-V on a cluster": 6.3}}]}]}, "notes": ["Where two minima follow each other on the path, the saddle between them wasn't located. They can differ in conformation or in bonding.", "A separate search over sites and conformers found no product of this equation alone that lies more than 0.05 eV below this path's.", "The first search's path had its top at +0.42 eV from the reactants apart in r²SCAN+rVV10, and a saddle at which none of the step's bonds was clearly changing. So the search was repeated from another seed. That gave a path whose saddles and end reach +0.41 eV, and whose last energy, with any further reactions, is +0.02 eV. It was less sound or not clearly better, so this record gives the first. The first's last energy is +0.02 eV.", "HSE06-D3(BJ)'s exact exchange is on VASP's coarser grid (PRECFOCK = Fast). "], "states": {"about": "All of these are r²SCAN+rVV10's, unless a key names another method. An atom's number is its place in the cell, and a bonded neighbour is any atom within about 1.3 times the sum of the covalent radii, which at a saddle can be a mere contact. Energies count from the surface before the step, with any arriving gas far away. An imaginary wavenumber is from DFT's curvature along a direction that the optimiser's model gave, so its size is roughly a lower limit. Stiff vibrations are the harmonic ones above 1300 cm⁻¹, of the atoms around the reacting bonds alone. A slab's gap and edges are those of the whole thin slab at its k-points, surface states and underside included, so they aren't the material's own. Those points omit Γ, so they can overstate even the slab's gap, and serve only to compare states. Where a molecule has no bound empty level, its LUMO is a state of its box. The dipole is the whole cell's, and is positive where its positive end is on top. Bader's charges are left out where their basins were doubtful, and on a slab with covalent bonds between like atoms, where their signs can mislead. Hirshfeld's are on another scale, and are usually several times smaller. ", "in_order": [{"state": "the surface before the step", "is": "a minimum", "lengths_Å": {"Si55–H79": 1.49}, "stiff_vibrations_per_cm": [2153, 2159], "bonded_neighbours_Å": {"Si55": "H79 1.49, Si47 2.35, Si42 2.36, Si54 2.41", "H79": "Si55 1.49"}, "hirshfeld_charges_e": {"Si55": 0.07, "H79": -0.07}, "gap_eV": {"r²SCAN+rVV10": 1.69, "HSE06-D3(BJ)": 2.12}, "band_edges_from_the_vacuum_eV": {"r²SCAN+rVV10": {"highest_filled": -5.25, "lowest_empty": -3.56}, "HSE06-D3(BJ)": {"highest_filled": -5.5, "lowest_empty": -3.38}}, "dipole_e_Å": 0.04}, {"state": "the arriving gas", "is": "a molecule of SiC₄H₁₃N", "lengths_Å": {"Si81–N87": 1.72}, "bonded_neighbours_Å": {"Si81": "H84 1.48, H83 1.48, H82 1.50, N87 1.72", "N87": "C88 1.46, C86 1.46, Si81 1.72"}, "hirshfeld_charges_e": {"Si81": 0.33, "N87": -0.18}, "homo_lumo_gap_eV": {"r²SCAN+rVV10": 5.07, "HSE06-D3(BJ)": 5.46}}, {"state": "the adsorbed complex", "is": "a minimum off the path, the lowest that was found with the gas whole, which may lie at another site", "energy_eV": -0.46, "lengths_Å": {"Si81–N87": 1.72, "H95–H79": 2.22, "Si81–H76": 3.13}, "bonded_neighbours_Å": {"H76": "Si52 1.49", "H79": "Si55 1.49", "Si81": "H84 1.48, H82 1.48, H83 1.50, N87 1.72", "N87": "C88 1.46, C86 1.46, Si81 1.72", "H95": "C88 1.10"}, "hirshfeld_charges_e": {"H76": -0.07, "H79": -0.06, "Si81": 0.32, "N87": -0.18, "H95": 0.03}, "gap_eV": {"r²SCAN+rVV10": 1.69, "HSE06-D3(BJ)": 2.12}, "dipole_e_Å": 0.19}, {"state": "the path's start", "is": "a minimum", "energy_eV": -0.36, "lengths_Å": {"H79–N87": 2.5, "Si81–Si55": 4.67, "Si55–H79": 1.49, "Si81–N87": 1.72}}, {"state": "intermediate 1", "is": "a minimum", "energy_eV": -0.33, "lengths_Å": {"H79–N87": 2.39, "Si81–Si55": 4.26, "Si55–H79": 1.49, "Si81–N87": 1.72}}, {"state": "the saddle", "is": "a saddle", "energy_eV": 0.42, "lengths_Å": {"H79–N87": 1.07, "Si81–Si55": 3.32, "Si55–H79": 2.25, "Si81–N87": 1.86}, "angles_deg": {"Si55–H79–N87": 148, "Si81–N87–H79": 96, "H79–Si55–Si81": 42, "N87–Si81–Si55": 70}, "bonded_neighbours_Å": {"Si55": "Si42 2.37, Si47 2.37, Si54 2.42", "H79": "N87 1.07", "Si81": "H83 1.47, H84 1.47, H82 1.49, N87 1.86", "N87": "H79 1.07, C86 1.49, C88 1.50, Si81 1.86"}, "hirshfeld_charges_e": {"Si55": -0.11, "H79": 0.07, "Si81": 0.34, "N87": -0.06}, "gap_eV": {"r²SCAN+rVV10": 1.52, "HSE06-D3(BJ)": 1.93}, "dipole_e_Å": 1.07}, {"state": "the path's end", "is": "a minimum", "energy_eV": -0.15, "lengths_Å": {"H79–N87": 1.02, "Si81–Si55": 2.36, "Si55–H79": 2.99, "Si81–N87": 2.46}, "bonded_neighbours_Å": {"Si55": "Si81 2.36, Si42 2.37, Si47 2.37, Si54 2.41", "H79": "N87 1.02", "Si81": "H82 1.48, H84 1.48, H83 1.52, Si55 2.36", "N87": "H79 1.02, C88 1.47, C86 1.47"}, "hirshfeld_charges_e": {"Si55": 0.01, "H79": 0.07, "Si81": 0.18, "N87": -0.11}, "gap_eV": {"r²SCAN+rVV10": 1.7, "HSE06-D3(BJ)": 2.12}, "dipole_e_Å": 0.27}, {"state": "the surface after the step", "is": "a minimum", "lengths_Å": {"Si81–Si55": 2.33}, "stiff_vibrations_per_cm": [2150, 2195, 2209, 2209], "bonded_neighbours_Å": {"Si55": "Si81 2.33, Si47 2.36, Si42 2.36, Si54 2.41", "Si81": "H83 1.49, H82 1.49, H84 1.49, Si55 2.33"}, "hirshfeld_charges_e": {"Si55": 0.01, "Si81": 0.2}, "gap_eV": {"r²SCAN+rVV10": 1.7, "HSE06-D3(BJ)": 2.13}, "band_edges_from_the_vacuum_eV": {"r²SCAN+rVV10": {"highest_filled": -5.27, "lowest_empty": -3.57}, "HSE06-D3(BJ)": {"highest_filled": -5.52, "lowest_empty": -3.39}}, "dipole_e_Å": 0.03}, {"state": "the leaving gas", "is": "a molecule of C₄H₁₁N", "lengths_Å": {"H79–N87": 1.02}, "bonded_neighbours_Å": {"H79": "N87 1.02", "N87": "H79 1.02, C88 1.46, C86 1.46"}, "hirshfeld_charges_e": {"H79": 0.1, "N87": -0.17}, "homo_lumo_gap_eV": {"r²SCAN+rVV10": 5.11, "HSE06-D3(BJ)": 5.57}}]}, "structures": {"about": "Positions in Å of the reacting groups and the atoms that hold them, with the vacuum along +z. The slab is periodic in its plane, so two bonded atoms may be printed a cell apart. The minima and saddles are r²SCAN+rVV10's.", "the path's start": "Si42 6.87 9.43 13.71; Si47 9.59 12.16 13.73; Si54 10.35 8.67 14.94; Si55 8.64 10.37 14.93; H79 8.22 10.75 16.30; Si81 6.57 11.44 18.97; H82 6.50 11.16 20.43; H83 6.15 10.18 18.28; H84 5.59 12.50 18.64; C85 9.17 9.84 19.01; C86 9.35 11.31 18.69; N87 8.10 12.02 18.45; C88 8.26 13.32 17.81; C89 9.07 14.32 18.62; H90 10.14 9.37 19.17; H91 8.66 9.32 18.20; H92 8.58 9.70 19.93; H93 9.92 11.79 19.50; H94 9.98 11.41 17.78; H95 7.27 13.73 17.61; H96 8.74 13.17 16.83; H97 10.09 13.97 18.79; H98 9.13 15.27 18.09; H99 8.60 14.49 19.60", "the saddle": "Si42 6.92 9.47 13.74; Si47 9.56 12.09 13.71; Si54 10.30 8.72 14.94; Si55 8.60 10.43 15.11; H79 8.94 11.67 16.95; Si81 7.16 10.87 18.06; H82 6.78 11.18 19.47; H83 7.68 9.50 18.00; H84 6.06 11.21 17.15; C85 10.34 10.84 18.99; C86 9.57 12.14 18.91; N87 8.53 12.10 17.84; C88 8.04 13.47 17.43; C89 7.18 14.14 18.47; H90 11.13 10.94 19.74; H91 10.80 10.60 18.04; H92 9.70 10.00 19.29; H93 9.07 12.38 19.86; H94 10.24 12.97 18.67; H95 7.49 13.32 16.50; H96 8.93 14.06 17.20; H97 7.72 14.30 19.41; H98 6.89 15.12 18.09; H99 6.27 13.58 18.68", "the path's end": "Si42 6.89 9.44 13.75; Si47 9.58 12.15 13.78; Si54 10.37 8.66 14.94; Si55 8.66 10.36 15.03; H79 9.82 12.35 16.94; Si81 8.00 10.26 17.29; H82 8.96 9.95 18.38; H83 7.43 8.87 17.08; H84 6.80 11.03 17.67; C85 11.14 11.73 18.90; C86 9.84 12.51 18.95; N87 9.12 12.42 17.68; C88 8.29 13.60 17.37; C89 7.27 13.92 18.44; H90 11.64 11.75 19.88; H91 11.83 12.16 18.17; H92 10.97 10.69 18.64; H93 9.19 12.12 19.75; H94 10.06 13.56 19.19; H95 7.78 13.39 16.42; H96 8.94 14.47 17.20; H97 7.76 14.19 19.39; H98 6.67 14.77 18.13; H99 6.61 13.07 18.63"}, "notes_on_the_results": {"doubts": ["At the saddle none of the step's own bonds is clearly forming or breaking: each is either well beyond a bond's length or little changed by the unstable mode, in which H79 moves most. So it's either a very loose saddle or that of another motion on the way, such as a group's turning. Values that rest on it are this path's, and a better path may lie lower."]}, "run_times": ["search for the step's paths with the learned potential PET-MAD and D3(BJ), 2 runs (99 atoms): 3,785 to 4,874 s each on 16 vCPUs (AMD EPYC, Intel Xeon).", "first guesses at the step's saddles with the learned potential PET-MAD and D3(BJ), 2 runs (99 atoms): 227 to 274 s each on 16 vCPUs (AMD EPYC, Intel Xeon).", "searches for saddles and their ends with a learned potential, and not DFT, 6 runs (99 atoms): 19 to 212 s each on one shared H100.", "relaxations with a learned potential, and not DFT, 3 runs (83 to 99 atoms): 6 to 36 s each on one shared H100.", "checks of the proposed structures with the learned potential PET-MAD and D3(BJ), 3 runs (99 atoms): 93 to 243 s each on 8 vCPUs (AMD EPYC, Intel Xeon).", "search for the lowest product with the learned potential PET-MAD and D3(BJ) (99 atoms): 301 s on 16 vCPUs (AMD EPYC).", "single points of a molecule or a capped cluster in HSE06-D3(BJ), ωB97M-V, r²SCAN+rVV10, in a triple-zeta basis, in PySCF, 7 runs (14 to 33 atoms): 63 to 361 s each on 8 vCPUs (AMD EPYC).", "CCSD(T) of a molecule or a capped cluster in a triple-zeta basis, with MP2 in a quadruple-zeta one, in PySCF, 4 runs (14 to 19 atoms): 60 to 156 s each on 8 vCPUs (AMD EPYC).", "CCSD(T) of a molecule or a capped cluster in a triple-zeta basis, with MP2 in a quadruple-zeta one, in PySCF, 3 runs (33 atoms): 2,027 to 2,860 s each on 16 vCPUs (AMD EPYC, Intel Xeon)."]}